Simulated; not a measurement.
{"film": "amorphous Ga₂O₃", "defect": "one added H", "method": "Plane-wave PAW DFT in VASP 6.6.1, with the potentials In_d, Ga_d_GW, Zn, O and H, at 450 eV, in a periodic amorphous cell of about 72 metal atoms, made self-consistent at the one k-point (¼, ¼, ¼). Each run begins with a rough one in PBEsol, which in a charged cell gives a BRMIX warning, as it starts from neutral atoms. Every run is a single point at a structure that r²SCAN relaxed in our DFT code, in a cell that a learned potential had quenched. A defect's structure is a minimum from a search about one site. It needn't be the lowest there, nor its charge the stable one. The cell has one defect for about 100 O, and a uniform background cancels any charge. Its O are matched to the perfect film's by the least movement, which also names any vacant site, and a distance from the defect is from the nearest of that site and its H. The O K edge is the absorption of X-rays by one O's 1s electron, in the dipole approximation, as the mean of three polarisations. The cell is made self-consistent, without spin, with a whole 1s electron or half of one taken from that O and from the cell, in the meta-GGA r²SCAN or LAK. With that density held, the empty levels are found at four special k-points. A line's energy is its level, plus the cost in total energy of the whole hole in the same functional, plus one constant for each method, which puts crystalline ZnO's highest peak at 537.6 eV, the median of seven published spectra, which span 1.1 eV. Lines are Gaussians, 1 eV wide at half height, and there are no vibrations or excitations of a second electron. Everything is for 528 to 548 eV. The edge is where the cross-section first reaches 0.25 Mb, the mean energy is weighted by it, and a peak is a maximum that stands out by 3% of the highest. An initial-state shift is the depth of r²SCAN's 1s level with no hole, less the mean in the perfect cell. For that, the levels of the half of the atoms that lie furthest from the defect are aligned with the perfect cell's. The O is the hydroxyl's, or at a vacancy the one within 4 Å whose level the vacancy changes most, up or down. It's compared with the O at the same site of the perfect film. A film's spectrum would be the mean over all its O. The initial-state shifts aren't corrected for the charged defect's periodic images or background. In, Ga and Zn count as bonded to O within 2.65, 2.35 and 2.5 Å, and to H within 2.45, 2.2 and 2.25, and H to O within 1.3.", "film's_making": "The film is modelled by 8 cubic, periodic and stoichiometric cells of 180 atoms, with no surface and no hydrogen of their own. A learned potential cooled each from a melt, at 10 K/ps from 1,900 to 700 K, at no pressure. r²SCAN relaxed the cells to zero pressure, though a cube keeps a shear stress of about 1 GPa, and aged them: it put a vacancy (neutral, and +2) or a proton at each O, or a hydride beside each metal atom, relaxed, undid that and relaxed again, and kept any form that was over 0.04 eV lower with no O–O or metal–metal bond. A wider search can still find lower ones. A sputtered or ALD film isn't made so, and its structure may differ.", "known_errors": "At three sites in r²SCAN with a whole hole, a 3×3×3 mesh in place of the four k-points changed the cross-section by 1% on average, and moved the edge and peaks by at most 0.1 eV, though a faint peak can come or go. No larger cell was tried, and no second code has repeated a spectrum.", "lab_check": "Six measured peaks of crystalline β-Ga₂O₃, In₂O₃ and Mg(OH)₂ were compared with our nearest ones. On the scale that we had fixed beforehand, from the highest peaks of ZnO and MgO, r²SCAN's with a whole hole were 1.0 eV off on average, or 30% of the peaks' spacing, which misses our bar of 15%. That matched different peaks of MgO, so after seeing the spectra we set the scale here on ZnO alone. On it the miss is 0.5 eV (15%) with a whole hole in either functional, which is no fresh test. Half a hole does as well on the oxides, but gives no separate first peak in the hydroxide. The heights weren't checked, and we found no measured spectrum of a film like these or of a defect.", "series": "O K edges: added H atoms in amorphous Ga₂O₃", "cell": {"name": "cell 4, site 179", "atoms_with_no_defect": "Ga72 O108", "side_Å": 12.82, "film's_density_g/cm³": 5.26}, "charge": "+1", "hydrogen_is": "a hydroxyl", "atoms_within_4_Å_of_the_defect_or_described_below,_by_their_numbers_in_this_cell,_xyz_in_Å": "H 180: 0.00 0.00 0.00; O 119: 0.94 0.34 0.09; O 89: -1.55 -0.05 0.27; Ga 21: 1.20 0.37 1.95; Ga 22: 2.05 -0.36 -1.20; Ga 70: -1.50 1.75 0.80; O 92: -0.73 0.46 -2.30; O 145: -0.19 1.73 2.10; Ga 6: -2.29 -0.55 -1.46; O 96: -0.74 2.73 -0.58; O 174: 2.14 -1.51 1.42; O 167: 1.26 -1.69 -2.14; Ga 64: 0.14 2.11 -2.16; O 137: 2.01 1.29 -2.15; O 179: 0.13 -3.23 0.01; Ga 30: -2.79 -0.92 1.41; O 77: 0.26 -0.33 3.40; Ga 48: -0.12 -0.95 -3.39; O 166: -1.67 -1.89 -2.60; O 123: -3.25 -1.80 -0.28; O 98: 2.11 3.13 0.65; Ga 8: 1.59 -3.29 1.26; O 112: -2.70 0.49 2.75; O 165: 3.74 -0.96 -0.73; Ga 19: 0.47 3.93 0.17; Ga 47: 1.11 -3.48 -1.62", "O": "atom 119", "is": "a hydroxyl's O", "neighbours_(and_how_many_O_each_metal_has)": "Ga at 1.84 Å (4 O), Ga at 1.87 Å (5 O); H at 1.006 Å", "from_the_defect_Å": 1.01, "in_the_perfect_film": "Ga at 1.77 Å (4 O), Ga at 1.80 Å (5 O)", "moved_from_there_Å": 0.6, "initial-state_shift_in_r²SCAN_eV": 0.8, "of_which_the_change_from_the_perfect_film_eV": 1.78, "absorption_in_the_perfect_film": {"cross-section_in_Mb_at_every_0.5_eV_from_528_eV": {"r²SCAN, whole hole": "0.00 0.00 0.00 0.00 0.00 0.02 0.06 0.14 0.27 0.49 0.83 1.09 1.07 0.90 0.70 0.62 0.59 0.49 0.47 0.59 0.64 0.63 0.64 0.66 0.63 0.58 0.56 0.53 0.48 0.40 0.34 0.34 0.37 0.37 0.33 0.30 0.32 0.38 0.46 0.55 0.58", "r²SCAN, half a hole": "0.00 0.00 0.00 0.00 0.01 0.03 0.07 0.13 0.22 0.37 0.60 0.91 1.19 1.18 0.89 0.71 0.67 0.63 0.66 0.70 0.68 0.70 0.76 0.78 0.73 0.68 0.68 0.70 0.63 0.49 0.43 0.44 0.44 0.39 0.34 0.33 0.36 0.42 0.51 0.59 0.60", "LAK, whole hole": "0.00 0.00 0.00 0.00 0.00 0.02 0.07 0.15 0.28 0.50 0.84 1.07 1.04 0.88 0.70 0.61 0.54 0.44 0.43 0.55 0.63 0.62 0.62 0.64 0.62 0.57 0.53 0.50 0.46 0.39 0.33 0.33 0.36 0.36 0.33 0.30 0.30 0.37 0.45 0.54 0.56"}, "peaks_in_eV_(and_Mb)": {"r²SCAN, whole hole": "533.7 (1.11), 539.4 (0.66), 544.2 (0.37)", "r²SCAN, half a hole": "534.2 (1.23), 539.3 (0.78)", "LAK, whole hole": "533.6 (1.08), 539.5 (0.64), 544.2 (0.37)"}, "edge_eV": {"r²SCAN, whole hole": 531.93, "r²SCAN, half a hole": 532.13, "LAK, whole hole": 531.91}, "mean_energy_eV": {"r²SCAN, whole hole": 538.78, "r²SCAN, half a hole": 539.01, "LAK, whole hole": 538.75}}, "absorption_with_the_defect": {"cross-section_in_Mb_at_every_0.5_eV_from_528_eV": {"r²SCAN, whole hole": "0.00 0.00 0.00 0.00 0.00 0.00 0.00 0.00 0.00 0.00 0.03 0.07 0.16 0.33 0.58 0.82 0.88 0.89 1.01 1.11 1.02 0.91 0.86 0.94 1.22 1.25 0.96 0.79 0.74 0.68 0.60 0.52 0.45 0.44 0.40 0.36 0.36 0.37 0.35 0.32 0.33", "r²SCAN, half a hole": "0.00 0.00 0.00 0.00 0.00 0.00 0.00 0.00 0.00 0.01 0.04 0.08 0.14 0.24 0.39 0.58 0.77 0.88 0.88 0.83 0.73 0.66 0.71 0.82 1.09 1.30 1.23 1.23 1.20 1.11 0.96 0.80 0.71 0.64 0.56 0.51 0.48 0.45 0.39 0.37 0.41", "LAK, whole hole": "0.00 0.00 0.00 0.00 0.00 0.00 0.00 0.00 0.00 0.00 0.02 0.07 0.15 0.29 0.52 0.78 0.88 0.95 1.08 1.11 0.98 0.88 0.81 0.84 1.13 1.22 0.96 0.80 0.73 0.67 0.60 0.52 0.45 0.44 0.40 0.36 0.36 0.37 0.35 0.32 0.32"}, "peaks_in_eV_(and_Mb)": {"r²SCAN, whole hole": "537.5 (1.11), 540.3 (1.30)", "r²SCAN, half a hole": "536.7 (0.89), 540.5 (1.31)", "LAK, whole hole": "537.3 (1.13), 540.3 (1.25)"}, "edge_eV": {"r²SCAN, whole hole": 534.29, "r²SCAN, half a hole": 534.53, "LAK, whole hole": 534.38}, "mean_energy_eV": {"r²SCAN, whole hole": 540.04, "r²SCAN, half a hole": 540.8, "LAK, whole hole": 540.07}}, "change_from_the_perfect_film_eV": {"edge": {"r²SCAN, whole hole": 2.36, "r²SCAN, half a hole": 2.4, "LAK, whole hole": 2.48}, "mean energy": {"r²SCAN, whole hole": 1.26, "r²SCAN, half a hole": 1.8, "LAK, whole hole": 1.32}}, "run_times": ["r²SCAN ground state, with core levels and field gradients, in VASP, 2 runs (180 to 181 atoms): 446 to 483 s each on 16 vCPUs (Intel Xeon).", "r²SCAN single point with a core hole, and its absorption at that density, in VASP, 2 runs (180 to 181 atoms): 1,397 to 1,470 s each on 16 vCPUs (Intel Xeon).", "r²SCAN single point with half a core hole, and its absorption at that density, in VASP, 2 runs (180 to 181 atoms): 1,927 to 2,411 s each on 16 vCPUs (AMD EPYC, Intel Xeon).", "LAK single point with a core hole, and its absorption at that density, in VASP, 2 runs (180 to 181 atoms): 1,900 to 2,374 s each on 16 vCPUs (AMD EPYC, Intel Xeon).", "LAK ground state, with core levels and field gradients, in VASP, 2 runs (180 to 181 atoms): 801 to 1,206 s each on 16 vCPUs (AMD EPYC, Intel Xeon)."]}